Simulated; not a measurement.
{"subject": "ZnO with Mn on 2.78% of the Zn sites (1.2×10²¹ cm⁻³)", "series": ["Dopants on 2.78% of the Zn sites of ZnO (1.2×10²¹ cm⁻³)", "Mn on Zn in ZnO"], "host": {"name": "ZnO", "space_group": "P6_3mc", "conventional_vectors_ang": {"a": [3.235, 0.0, 0.0], "b": [-1.618, 2.802, 0.0], "c": [0.0, 0.0, 5.212]}, "about": "Its lattice was relaxed beforehand in our DFT code, with r²SCAN.", "conduction_edge_at": "Γ", "valence_edge_at": "Γ"}, "cell": {"about": "One neutral dopant in a periodic cell with the undoped lattice, so the dopants form an ordered array, all of them substitutional, with no pairs, clusters or compensating defects. It doesn't show whether so much can be dissolved, or how much of it would be active in a real sample. In particular, one neutral dopant can't form a negative DX centre by taking another's electron.", "formula": "Zn35O36Mn", "nearest_dopants_apart_ang": 9.7, "vectors_ang": [[9.706, 0.0, 0.0], [4.853, 8.406, 0.0], [0.0, 0.0, 10.423]]}, "structure": {"method": "r²SCAN in VASP 6.6.1 (our patched build), on a k-mesh of 3×3×3, through Γ, with our own optimiser. PBEsol first relaxed 7 starts with no symmetry in a cell of 72 atoms: the dopant on its site, with its neighbours moved out or in, with a bond broken in either of two ways, and shaken. r²SCAN then relaxed the lowest few there, each with the symmetry that it nearly had, and the best once more with no symmetry and a bond stretched. That search was repeated in a cell of 32 atoms, where free electrons cost more, and its best form, if new, was tried too. A form with less symmetry is taken only if it's lower by about 0.03 eV. In r²SCAN, a dopant whose valence differs from the replaced atom's began with a moment, and unless one is given lost it, or was lower without it. A hybrid's own relaxation, which wasn't run, might trap a carrier that this leaves free.", "known_error": "The search can miss a lower form for a dopant with two or more spare electrons. ", "site": "Zn site, beside 4 O", "point_group": "3m", "keeps_the_site's_symmetry": true, "dopant's_move_ang": 0.0, "bonds_ang": ["O 2.031", "O 2.031", "O 2.031", "O 2.041"], "moment_bohr_magnetons": 5.0, "the_replaced_atom's_bonds_ang": ["O 1.971", "O 1.971", "O 1.971", "O 1.978"], "atoms_near_the_dopant_ang": ["Mn 0.000 0.000 0.000", "O -1.666 -0.962 -0.653", "O 0.000 1.924 -0.653", "O 1.666 -0.962 -0.653", "O 0.000 0.000 2.041", "O 0.000 0.000 -3.226", "Zn -1.626 -0.939 2.625", "Zn 0.000 1.877 2.625", "Zn 1.626 -0.939 2.625", "Zn -1.628 -0.940 -2.625", "Zn 0.000 1.880 -2.625", "Zn 1.628 -0.940 -2.625", "Zn 1.622 2.812 -0.003", "Zn -1.624 -2.811 -0.003", "Zn 3.246 -0.001 -0.003", "Zn 1.624 -2.811 -0.003", "Zn -3.246 -0.001 -0.003", "Zn -1.622 2.812 -0.003", "O 3.235 1.868 -0.629", "O 0.000 -3.736 -0.629", "O -3.235 1.868 -0.629", "O 1.616 2.801 1.976", "O -1.618 -2.800 1.976", "O 3.234 -0.001 1.976", "O 1.618 -2.800 1.976", "O -3.234 -0.001 1.976", "O -1.616 2.801 1.976"]}, "lattice_strain": {"method": "r²SCAN in VASP 6.6.1 (our patched build): the doped cell's stress, less the undoped cell's and corrected for the plane waves' cutoff and the forces left on its atoms, over the host's stiffness. This is the strain that would free the cell, to first order, averaged over the dopant's orientations. It includes the free carriers' own effect. The bands below are at the undoped lattice, and the gap's further change is the undoped host's under this strain, in r²SCAN.", "known_error": "Against measured lattices, for 17 dopants in Si, Ge, diamond, GaAs, GaSb and two oxides, the median error in the strain over the dopants' density was 0.25 Å³, or 9%, with every sign right, which passed our check. In those oxides, Nb's in SrTiO₃ was 1% too large, and Sn's in In₂O₃ 37% too small. It has no layered host.", "mean_linear_strain_percent": 0.104, "by_axis_percent": {"across c": 0.109, "along c": 0.095}, "linear_strain_over_the_dopants'_density_ang3": 0.89, "gap's_further_change_eV": -0.004}, "bands": {"method": "Each method is a self-consistent run in VASP 6.6.1 (our patched build) on the structure above, with a Gaussian smearing of 0.08 eV and no spin–orbit coupling. Our own script unfolds its orbitals by projecting them on the host's Bloch states. A doped cell's band edge is where most of the weight of the host's edge state has gone, so the dopant's own states may lie in the gap beyond it. Where the dopant splits degenerate states, an edge or valley is the mean of those that fold onto one k-point of the cell. Changes are from the same cell with no dopant, and an edge's own shift is against the mean potential at the cores of the host's atoms beyond the dopant's neighbours. A share on an atom is that of the weight within all the atoms' spheres. Carriers count as free where over half of their orbital (or 35%, if that gives a whole number of them) lies on the host's few states nearest the edge, or nearly all on its nearest dozen, and the edge itself holds some. Two filled orbitals that share one such state evenly count as one. The plane waves reach 430 eV, with the PAW files Mn_pv, O_GW and Zn_GW. The array folds host states near the conduction edge onto each other, and the dopant's self-consistent potential mixes them. The scattering potential is the root-mean-square matrix element between those that first become nearly level, about 1.05 eV from the edge and 0.60 Å⁻¹ apart, times the cell's volume. Where a second band is nearly level at the same wavevector, the mean includes the element with it too, which may be zero by symmetry. In the Born approximation the rate of scattering between them goes as its square. It isn't a mobility, and says nothing of scattering between other states. It's left out where the dopant mixes them strongly with further levels. Levels are from the doped cell's valence edge, and their ranges are over the k-points that were run. The dopant's own are the states with over a quarter of their weight on it, within the energies that were looked at. For these levels, an edge that isn't well defined is taken as the undoped cell's, aligned by the potential at the cores, or, in a cell with no free carriers or partly filled band, as its lowest empty level, if that is higher.", "known_error": "Which of a dopant's carriers are bound, and its own levels, weren't checked against measurements, and one dopant in a cell can't be a mixture of charge states. Mo on 6.25% of In₂O₃'s In sites has no free electrons here in HSE06, though measured Mo-doped films have 2 to 5×10²⁰ cm⁻³. In our tests on F in ZnO and Al in Si, a cutoff of 620 eV with finer grids moved the meta-GGAs' change of gap, Fermi level and mass by at most 1%. For Al in 54 atoms of Si, a finer k-mesh moved HSE06's by 3%, 1% and under 1%. The array's shape matters. For 147 dopants in two shapes of cell, scaled to one concentration, r²SCAN's change of gap differed by a median of 0.012 eV (28% of it), and for one in ten by over 0.04 eV, or more than its own size. ", "HSE06, a screened hybrid": {"k_mesh": "2×2×2, shifted off Γ", "spin": "It was started with a moment, and the array's moments are all parallel. An edge's level is the two spins' mean.", "outcome": "It gives no free carriers.", "moment_bohr_magnetons": {"cell": 5.0, "in_the_dopant's_sphere": 4.5, "in_its_neighbours'": 0.16}, "undoped_gap_eV": 2.514, "conduction_edge": {"shift_eV": 0.028, "weight_kept_percent": 99, "on_the_dopant_percent": 1.1, "minority_spin_over_majority_eV": 0.035}, "valence_edge": {"note": "It isn't well defined, since the dopant spreads its weight over levels that lie well apart.", "split_in_the_majority_spin_between": [{"shift_eV": -0.099, "weight_percent": 74}, {"shift_eV": 0.674, "weight_percent": 22}]}, "gap_between_the_cell's_filled_and_empty_bands_at_the_k_points_run_eV": 1.85, "conduction_band_at_the_level_that_one_electron_for_each_dopant_would_reach": {"slope_over_the_undoped_band's": 1.0, "with_only_the_seven_nearest_put_down_to_the_array": 1.0, "with_the_array's_own_slowing": 1.0, "weight_kept_percent": 99, "on_the_dopant_percent": 0.9, "mostly_in_its_shell": "s", "on_the_replaced_atom_when_undoped_percent": 1.3}, "scattering_potential_for_electrons_eV_ang3": 21.0, "impurity_bands_in_the_gap": [{"spin": "majority", "mean_eV": 0.56, "range_eV": [0.45, 0.67], "filled_percent": 100, "on_the_dopant_percent": 56, "on_its_neighbours_percent": 29, "can_hold_electrons": 3}], "dopant's_own_levels": [{"shell": "d", "lies": "in the valence band", "spin": "majority", "mean_eV": -0.23, "range_eV": [-0.27, -0.15], "filled_percent": 100, "on_the_dopant_percent": 29}, {"shell": "d", "lies": "in the gap", "spin": "majority", "mean_eV": 0.56, "range_eV": [0.45, 0.67], "filled_percent": 100, "on_the_dopant_percent": 57}], "energies_looked_at_eV": [-1.1, 6.0]}, "r²SCAN, a meta-GGA": {"k_mesh": "4×4×4, shifted off Γ", "spin": "It was started with a moment, and the array's moments are all parallel. An edge's level is the two spins' mean.", "outcome": "It gives no free carriers.", "moment_bohr_magnetons": {"cell": 5.0, "in_the_dopant's_sphere": 4.43, "in_its_neighbours'": 0.2}, "undoped_gap_eV": 1.232, "gap_change_eV": 0.086, "conduction_edge": {"shift_eV": 0.032, "weight_kept_percent": 99, "on_the_dopant_percent": 1.2, "minority_spin_over_majority_eV": 0.038}, "valence_edge": {"shift_eV": -0.054, "weight_kept_percent": 82, "on_the_dopant_percent": 1.6, "split_in_the_majority_spin_between": [{"shift_eV": -0.077, "weight_percent": 81}, {"shift_eV": 0.904, "weight_percent": 15}], "minority_spin_over_majority_eV": 0.046}, "gap_between_the_cell's_filled_and_empty_bands_at_the_k_points_run_eV": 0.339, "conduction_band_at_the_level_that_one_electron_for_each_dopant_would_reach": {"slope_over_the_undoped_band's": 1.0, "with_only_the_seven_nearest_put_down_to_the_array": 1.0, "with_the_array's_own_slowing": 0.99, "weight_kept_percent": 99, "on_the_dopant_percent": 1.1, "mostly_in_its_shell": "s", "on_the_replaced_atom_when_undoped_percent": 1.2}, "scattering_potential_for_electrons_eV_ang3": 24.0, "impurity_bands_in_the_gap": [{"spin": "majority", "mean_eV": 0.1, "range_eV": [0.07, 0.15], "filled_percent": 100, "on_the_dopant_percent": 65, "on_its_neighbours_percent": 16, "can_hold_electrons": 2}, {"spin": "majority", "mean_eV": 0.87, "range_eV": [0.78, 0.96], "filled_percent": 100, "on_the_dopant_percent": 66, "on_its_neighbours_percent": 22, "can_hold_electrons": 3}], "dopant's_own_levels": [{"shell": "d", "lies": "in the gap", "spin": "majority", "mean_eV": 0.1, "range_eV": [0.07, 0.15], "filled_percent": 100, "on_the_dopant_percent": 65}, {"shell": "d", "lies": "in the gap", "spin": "majority", "mean_eV": 0.87, "range_eV": [0.78, 0.96], "filled_percent": 100, "on_the_dopant_percent": 67}], "energies_looked_at_eV": [-1.2, 4.8], "notes": ["The cell's own gap is narrower than that between these edges, since other states lie between them."]}, "TASK, a meta-GGA made for band gaps": {"k_mesh": "4×4×4, shifted off Γ", "spin": "It was started with a moment, and the array's moments are all parallel. An edge's level is the two spins' mean.", "outcome": "It gives no free carriers.", "moment_bohr_magnetons": {"cell": 5.0, "in_the_dopant's_sphere": 4.55, "in_its_neighbours'": 0.1}, "undoped_gap_eV": 2.069, "conduction_edge": {"shift_eV": 0.032, "weight_kept_percent": 99, "on_the_dopant_percent": 1.0, "minority_spin_over_majority_eV": 0.069}, "valence_edge": {"note": "It isn't well defined, since the dopant spreads its weight over levels that lie well apart.", "split_in_the_majority_spin_between": [{"shift_eV": -0.092, "weight_percent": 74}, {"shift_eV": 0.689, "weight_percent": 21}]}, "gap_between_the_cell's_filled_and_empty_bands_at_the_k_points_run_eV": 1.376, "conduction_band_at_the_level_that_one_electron_for_each_dopant_would_reach": {"slope_over_the_undoped_band's": 1.0, "with_only_the_seven_nearest_put_down_to_the_array": 1.0, "with_the_array's_own_slowing": 0.99, "weight_kept_percent": 99, "on_the_dopant_percent": 0.9, "mostly_in_its_shell": "s", "on_the_replaced_atom_when_undoped_percent": 1.2}, "scattering_potential_for_electrons_eV_ang3": 30.0, "impurity_bands_in_the_gap": [{"spin": "majority", "mean_eV": 0.59, "range_eV": [0.49, 0.69], "filled_percent": 100, "on_the_dopant_percent": 60, "on_its_neighbours_percent": 26, "can_hold_electrons": 3}], "dopant's_own_levels": [{"shell": "d", "lies": "in the valence band", "spin": "majority", "mean_eV": -0.18, "range_eV": [-0.28, -0.09], "filled_percent": 100, "on_the_dopant_percent": 42}, {"shell": "d", "lies": "in the gap", "spin": "majority", "mean_eV": 0.59, "range_eV": [0.49, 0.69], "filled_percent": 100, "on_the_dopant_percent": 60}], "energies_looked_at_eV": [-1.2, 5.6]}, "LAK, a meta-GGA made for gaps and bonding": {"k_mesh": "4×4×4, shifted off Γ", "spin": "It was started with a moment, and the array's moments are all parallel. An edge's level is the two spins' mean.", "outcome": "It gives no free carriers.", "moment_bohr_magnetons": {"cell": 5.0, "in_the_dopant's_sphere": 4.43, "in_its_neighbours'": 0.24}, "undoped_gap_eV": 1.465, "gap_change_eV": 0.087, "conduction_edge": {"shift_eV": 0.033, "weight_kept_percent": 99, "on_the_dopant_percent": 1.3, "minority_spin_over_majority_eV": 0.034}, "valence_edge": {"shift_eV": -0.054, "weight_kept_percent": 82, "on_the_dopant_percent": 1.7, "split_in_the_majority_spin_between": [{"shift_eV": -0.077, "weight_percent": 81}, {"shift_eV": 0.891, "weight_percent": 15}], "minority_spin_over_majority_eV": 0.047}, "gap_between_the_cell's_filled_and_empty_bands_at_the_k_points_run_eV": 0.588, "conduction_band_at_the_level_that_one_electron_for_each_dopant_would_reach": {"slope_over_the_undoped_band's": 1.0, "with_only_the_seven_nearest_put_down_to_the_array": 1.0, "with_the_array's_own_slowing": 0.99, "weight_kept_percent": 99, "on_the_dopant_percent": 1.1, "mostly_in_its_shell": "s", "on_the_replaced_atom_when_undoped_percent": 1.2}, "scattering_potential_for_electrons_eV_ang3": 23.0, "impurity_bands_in_the_gap": [{"spin": "majority", "mean_eV": 0.11, "range_eV": [0.07, 0.15], "filled_percent": 100, "on_the_dopant_percent": 66, "on_its_neighbours_percent": 16, "can_hold_electrons": 2}, {"spin": "majority", "mean_eV": 0.86, "range_eV": [0.77, 0.95], "filled_percent": 100, "on_the_dopant_percent": 67, "on_its_neighbours_percent": 22, "can_hold_electrons": 3}], "dopant's_own_levels": [{"shell": "d", "lies": "in the gap", "spin": "majority", "mean_eV": 0.11, "range_eV": [0.07, 0.15], "filled_percent": 100, "on_the_dopant_percent": 66}, {"shell": "d", "lies": "in the gap", "spin": "majority", "mean_eV": 0.86, "range_eV": [0.77, 0.95], "filled_percent": 100, "on_the_dopant_percent": 67}], "energies_looked_at_eV": [-1.2, 5.1], "notes": ["The cell's own gap is narrower than that between these edges, since other states lie between them."]}, "agreement": "The methods agree on the number of free carriers. At the undoped lattice the gap widens in r²SCAN and LAK."}, "run_times": ["PBEsol relaxation of a doped cell in VASP, 7 runs (72 atoms): 418 to 1,012 s each on 16 vCPUs (AMD EPYC, Intel Xeon).", "r²SCAN relaxation of a doped cell in VASP, 4 runs (32 to 72 atoms): 2,073 to 8,282 s each on 32 vCPUs (AMD EPYC, Intel Xeon).", "PBEsol relaxation of a doped cell in VASP, 7 runs (32 atoms): 150 to 437 s each on 8 vCPUs (AMD EPYC, Intel Xeon).", "r²SCAN relaxation of a doped cell in VASP, 2 runs (32 atoms): 488 to 1,278 s each on 16 vCPUs (AMD EPYC).", "r²SCAN stress of the doped cell in VASP (72 atoms): 1,965 s on 32 vCPUs (AMD EPYC).", "r²SCAN stress of the undoped cell in VASP (72 atoms): 1,327 s on 16 vCPUs (AMD EPYC).", "r²SCAN bands of the doped cell in VASP (72 atoms): 1,274 s on 32 vCPUs (Intel Xeon).", "r²SCAN bands of the undoped cell in VASP (72 atoms): 397 s on 32 vCPUs (AMD EPYC).", "TASK bands of the doped cell in VASP (72 atoms): 5,156 s on 32 vCPUs (AMD EPYC).", "TASK bands of the undoped cell in VASP (72 atoms): 701 s on 32 vCPUs (AMD EPYC).", "LAK bands of the doped cell in VASP (72 atoms): 1,232 s on 32 vCPUs (Intel Xeon).", "LAK bands of the undoped cell in VASP (72 atoms): 556 s on 32 vCPUs (AMD EPYC).", "HSE06 bands of the doped cell in VASP (72 atoms): 8,325 s on 32 vCPUs (AMD EPYC).", "HSE06 bands of the undoped cell in VASP (72 atoms): 3,887 s on 32 vCPUs (Intel Xeon)."]}